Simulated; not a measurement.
{"formula": "SrCuN", "space_group": "Pnma", "property": "Bader charges", "method": {"name": "r²SCAN, with Bader's analysis of the density", "program": "our DFT code", "known_error": "In our tests on over 100 crystals, our DFT code's and VASP's mean charges of an element differed by 0.01 e in the median, and by about 0.3 e at most, in perchlorates, where our DFT code's match a calculation with all the electrons."}, "notes": ["A Bader charge is not an oxidation state: in a salt it's usually smaller, and in an alloy it also counts how the atoms share the space.", "Our own script averages the atoms' charges, and gives any maximum of the density on a bond between two like atoms of a non-metal or metalloid to those atoms."], "caution": "The crystal's structure or ground state is in some doubt; see the notes after the results.", "structure": {"cell": {"a": 9.035, "b": 13.188, "c": 5.362}, "sites": [["Sr", "4c", 0.0199, 0.25, 0.0032], ["Sr", "8d", 0.1613, 0.5863, 0.5169], ["Cu", "4a", 0, 0, 0], ["Cu", "8d", 0.176, 0.1572, 0.5166], ["N", "4c", 0.2557, 0.25, 0.2878], ["N", "8d", 0.0868, 0.0803, 0.7611]], "relaxed_in": "r²SCAN", "starting_structure": "a measured one from the Crystallography Open Database"}, "values": {"mean_charges_e": {"Sr": 1.43, "Cu": 0.18, "N": -1.62}, "mean_basin_volumes_Å3": {"Sr": 18.6, "Cu": 18.7, "N": 15.9}}, "ground_state": {"method": "r²SCAN", "program": "our DFT code", "energy_above_hull_meV_per_atom": 0, "magnetic_order": "none"}, "notes_on_the_results": {"notes": ["The remaining notes are on the crystal's structure and ground state.", "In r²SCAN, a gap as narrow as this crystal's is often half the real one, or less."]}, "run_times": {"this_property": ["Our DFT code, r²SCAN single point with Bader charges (36 atoms, 60 k-points): 24 s on 16 vCPUs (AMD EPYC)."]}}